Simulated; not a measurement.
{"formula": "C10H9NO4", "space_group": "P-1", "property": "relaxed structure and formation energy", "method": {"name": "r²SCAN+rVV10", "program": "dft", "known_error": "On molecular and organic crystals with hydrogen in our tests, none with a Hubbard U, it put 14 formation energies 0.1 eV per atom below their measured enthalpies, and made volumes 5% too small, on average. Its competing phases and elements may have used any of our builds. Put on one zero, their energies agreed within 0.13 meV per atom in nine of ten, but about one magnetic run in fifty ended in another state."}, "notes": ["The hull is built from a list of measured and predicted phases of these elements, in the same method. Most of those were relaxed by a learned potential and then loosely by DFT, which in a few left the potential's cell as it was.", "The formation energy leaves out zero-point energy, which matters with so much hydrogen.", "The cohesive energy is relative to free atoms, and not to free molecules.", "An organic compound can lie far above the hull and still keep, since its bonds change only over high barriers.", "The groups are judged by their atoms' distances, and leave out bonds to metals.", "A label such as C1 counts that element's sites, in the structure's order.", "The formation energy is relative to graphite, H₂ molecules, O₂ molecules and N₂ molecules.", "Our list of phases has no other structure of this formula, so none was compared.", "In a crystal of molecules, the gap in r²SCAN+rVV10 was typically 35 to 45% narrower than by G₀W₀ in our tests."], "caution": "Some of these results are doubtful; see the notes after them.", "values": {"formation_energy_eV_per_atom": -0.233, "energy_above_hull_meV_per_atom": 336, "cohesive_energy_eV_per_atom": 5.0, "band_gap_eV": 2.41, "gap_is_direct": false, "least_direct_gap_eV": 2.47, "density_g_per_cm3": 1.57, "volume_Å3_per_atom": 9.15, "magnetic_order": "none", "covalent_groups_of_non_metals_per_formula_unit": {"C10H9NO4": 1}, "dimensions_of_bonding": 0, "is_polar": false, "nearest_neighbours_Å": {"H–O": 1.01, "C–H": 1.08, "O–N": 1.23, "C–O": 1.24, "C–C": 1.35}, "neighbours": {"C1": "2 O at 1.24 and 1.31 Å (123° apart) and 1 C at 1.48 Å", "C2, C4, C6, C8 and C10": "1 H at 1.08 to 1.09 Å and 2 C at 1.35 to 1.46 Å (C–C–C 118 to 126°)", "C3 and C5": "3 C at 1.35 to 1.49 Å", "C7": "3 H at 1.09 Å and 1 C at 1.49 Å", "C9": "2 C at 1.39 Å and 1 N at 1.45 Å", "H1": "1 O at 1.01 Å, facing 1 O at 1.57 Å (O–H···O 175°)", "H2, H3, H4, H5, H6, H7, H8 and H9": "1 C at 1.08 to 1.09 Å", "O1": "1 H at 1.01 Å and 1 C at 1.31 Å", "O2": "1 C at 1.24 Å", "O3 and O4": "1 N at 1.23 Å", "N": "2 O at 1.23 Å (124° apart) and 1 C at 1.45 Å"}, "lowest_mixture_of_other_formulas": [{"formula": "C", "share_of_atoms": 0.396}, {"formula": "(NH4)2CO3·H2O", "space_group": "Pnma", "share_of_atoms": 0.354, "formation_energy_eV_per_atom": -0.855, "structure_is_from": "OQMD"}, {"formula": "H2O", "space_group": "R-3", "share_of_atoms": 0.25, "formation_energy_eV_per_atom": -1.067, "structure_is_from": "the Materials Project"}], "energy_above_that_mixture_meV_per_atom": 336}, "measured": ["Measured at an unlisted temperature: a = 7.388 Å, b = 8.105 Å, c = 8.340 Å, α = 75.79°, β = 81.83° and γ = 87.69° (Acta Crystallographica E, 2008; COD 2219303). The relaxed volume is 8.4% smaller. In the measured cell, the relaxed fractional coordinates put every atom but H within 0.12 Å of its measured place, and every H within 0.28 Å. A measured place of H is often rough, above all where it was found with X-rays, which hardly see H and put it too near the atom that it is bonded to.", "Measured: volume 9.54 Å³/atom (291 K, diffraction).", "Measured: volume 9.75 Å³/atom (293 K, diffraction)."], "structure": {"cell": {"a": 6.941, "b": 8.023, "c": 8.239, "alpha": 75.52, "beta": 81.52, "gamma": 85.45}, "sites": [["C", "2i", 0.1069, 0.2168, 0.3921], ["C", "2i", 0.1736, 0.4538, 0.1443], ["C", "2i", 0.1795, 0.3906, 0.3117], ["C", "2i", 0.1807, 0.7716, 0.1081], ["C", "2i", 0.2295, 0.6244, 0.0451], ["C", "2i", 0.238, 0.9319, 0.0133], ["C", "2i", 0.2648, 0.4747, 0.4256], ["C", "2i", 0.3291, 0.6429, 0.8807], ["C", "2i", 0.3471, 0.9438, 0.8557], ["C", "2i", 0.3913, 0.8021, 0.7864], ["H", "2i", 0.0112, 0.9792, 0.6384], ["H", "2i", 0.0944, 0.7603, 0.2308], ["H", "2i", 0.1296, 0.3684, 0.0742], ["H", "2i", 0.155, 0.5067, 0.5241], ["H", "2i", 0.2019, 0.0459, 0.0609], ["H", "2i", 0.3385, 0.591, 0.3564], ["H", "2i", 0.3692, 0.3843, 0.4931], ["H", "2i", 0.3604, 0.5305, 0.829], ["H", "2i", 0.4688, 0.819, 0.6599], ["O", "2i", 0.044, 0.1342, 0.2927], ["O", "2i", 0.1034, 0.156, 0.5461], ["O", "2i", 0.3554, 0.2384, 0.8126], ["O", "2i", 0.4607, 0.8839, 0.3646], ["N", "2i", 0.4175, 0.1107, 0.761]], "relaxed_in": "r²SCAN+rVV10", "before_relaxation": {"source": "a measured one from the Crystallography Open Database", "space_group": "P-1", "cell": {"a": 7.388, "b": 8.105, "c": 8.34, "alpha": 75.79, "beta": 81.83, "gamma": 87.69}, "sites": [["C", "2i", 0.1045, 0.219, 0.3915], ["C", "2i", 0.1719, 0.4535, 0.1476], ["C", "2i", 0.178, 0.3923, 0.311], ["C", "2i", 0.1804, 0.7696, 0.1046], ["C", "2i", 0.2294, 0.6247, 0.0474], ["C", "2i", 0.2375, 0.9291, 0.0103], ["C", "2i", 0.258, 0.479, 0.4236], ["C", "2i", 0.3308, 0.6422, 0.8898], ["C", "2i", 0.3449, 0.9403, 0.8591], ["C", "2i", 0.391, 0.8004, 0.7954], ["H", "2i", 0.005, 0.968, 0.645], ["H", "2i", 0.1084, 0.7593, 0.2075], ["H", "2i", 0.1273, 0.3811, 0.0916], ["H", "2i", 0.1613, 0.5157, 0.497], ["H", "2i", 0.204, 0.0262, 0.0482], ["H", "2i", 0.3272, 0.5759, 0.3576], ["H", "2i", 0.3367, 0.401, 0.4884], ["H", "2i", 0.3582, 0.5465, 0.8479], ["H", "2i", 0.4609, 0.812, 0.6913], ["O", "2i", 0.0466, 0.1352, 0.2946], ["O", "2i", 0.098, 0.1609, 0.543], ["O", "2i", 0.3576, 0.233, 0.813], ["O", "2i", 0.4769, 0.884, 0.3624], ["N", "2i", 0.4125, 0.1086, 0.7625]]}}, "notes_on_the_results": {"notes": ["DFT reaches this structure both by itself and after a learned potential has taken the relaxation's first steps. No distortion of lower symmetry was looked for, except any that an order of spins or orbitals brings, so the crystal may be unstable against one.", "Its volume ends 8% smaller and its cell's a ends 6% shorter than in the measured structure from which it began. The calculation leaves out thermal and zero-point expansion.", "The strongest bonds, judged by their lengths, form separate C₁₀H₉O₄N groups, and the shortest contact between those is H–O at 1.57 Å. Between atoms other than H it is O–O at 2.58 Å.", "No moments survive from a start with parallel spins.", "The band gap is indirect, from a point near k = (0.33, 0.13, 0.05) to the zone-boundary point k = (0.5, 0, 0.5). The least direct gap lies at a point near k = (0.32, 0.21, 0.1). Here k is in the reciprocal axes of the conventional cell."]}, "run_times": {"relaxation_and_ground_state": ["The learned potential PET-MAD, first guess at the structure, which DFT may not use (48 atoms): 27 s on 4 vCPUs (Intel Xeon).", "r²SCAN+rVV10 single point, 2 runs (48 atoms, 3×3×3 k-mesh, spin-polarised): 12 to 14 s each on 16 vCPUs (AMD EPYC).", "r²SCAN+rVV10 relaxation, 5 runs (48 atoms): from 9 s (24 k-points, 2 steps) to 33 s (3×3×3 k-mesh, 16 steps) on 16 vCPUs (AMD EPYC), summing to 92 s.", "r²SCAN+rVV10 single point with band energies, 2 runs (48 atoms, 24 k-points): 6 s (bands at 52 k-points) and 17 s (bands at 94 k-points) on 16 vCPUs (AMD EPYC).", "Together these used 39 vCPU-minutes."]}}